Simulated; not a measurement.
{"formula": "Hg2TeSe", "space_group": "R3m", "property": "plasma frequency and Fermi velocity", "method": {"name": "r²SCAN+rVV10", "program": "The DFT code and BoltzTraP2 26.3.1", "known_error": "In our tests on 28 metals, its plasma frequencies missed the measured ones by 13% in the median and were mostly too high, most of all in the magnets Fe and FeSn, at 1.7 and 2.6 times the measured."}, "caution": "Some of these results are doubtful; see the notes after them.", "values": {"plasma_frequency_eV": null, "rms_fermi_velocity_1e5_m_per_s": null, "resistivity_times_mean_free_path_1e-16_ohm_m2": null}, "structure": {"cell": {"a": 4.484, "c": 21.947}, "sites": [["Hg", "3a", 0, 0, 0], ["Hg", "3a", 0, 0, 0.4906], ["Te", "3a", 0, 0, 0.6192], ["Se", "3a", 0, 0, 0.1208]], "relaxed_in": "r²SCAN+rVV10", "starting_structure": "a calculated one from the Materials Project"}, "ground_state": {"method": "r²SCAN+rVV10", "program": "dft", "energy_above_hull_meV_per_atom": 28, "magnetic_order": "none"}, "notes_on_the_results": {"notes": ["BoltzTraP2 interpolated the bands from 3818 irreducible k-points. The sums over the Fermi surface are at 300 K, without spin–orbit coupling. The plasma frequency is Drude's, unscreened. All electrons are taken to have one mean free path λ, which isn't calculated. Correlations that make electrons heavier are left out. The figures below failed a check, so they are only a guide, and aren't given as values.", "The plasma frequency is 0.30 eV in the ab plane and 0.21 along c, with a root mean square of 0.27. The root-mean-square velocity is 2.41 × 10⁵ m/s. On their own k-mesh, these sums have 0.015 states per eV and atom at the Fermi level.", "The resistivity times λ is 1500 × 10⁻¹⁶ Ω m² in the ab plane and 3600 along c, with a harmonic mean of 1800. A product of over 999 isn't given as a value, since it is only rough, and the k-mesh's noise can make it far too low.", "With under 0.02 states per eV and atom at the Fermi level the sums are unsure, since the k-meshes may miss or misjudge such small pockets of carriers. The valence and conduction bands overlap by next to nothing, if at all, so the number of carriers depends strongly on the temperature.", "The remaining notes are on the crystal's structure and ground state.", "Another structure of this formula, one from Alexandria in space group I-42d, lies 11 meV per atom below the crystal.", "The ground state's bands, in r²SCAN+rVV10, touch or overlap only slightly, and that functional can close a real gap."]}, "run_times": {"this_property": ["r²SCAN+rVV10 single point with band energies, 2 runs (4 atoms, 392 k-points): 16 s (bands at 88 k-points) and 26 s (bands at 169 k-points) on 4 vCPUs (AMD EPYC).", "r²SCAN+rVV10 single point with band energies, 7 runs (4 atoms, 392 k-points): from 9 s (bands at 320 k-points) to 94 s (bands at 3,818 k-points) on 16 vCPUs (AMD EPYC), summing to 3.0 min.", "BoltzTraP2, band interpolation and Boltzmann transport, 4 runs (4 atoms, 3 bands): from 2 s (88 irreducible k-points) to 8 s (1,248 irreducible k-points) on 4 vCPUs (Intel Xeon), summing to 15 s.", "BoltzTraP2, band interpolation and Boltzmann transport (4 atoms, 3 bands, 3,818 irreducible k-points): 68 s on 32 vCPUs (AMD EPYC).", "Together these used 88 vCPU-minutes."]}}